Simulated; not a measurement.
{"formula": "CsRh5Te8", "space_group": "C2/m", "property": "Bader charges", "method": {"name": "r²SCAN+rVV10, with Bader's analysis of the density", "program": "our DFT code", "known_error": "In our tests on over 100 crystals, our DFT code's and VASP's mean charges of an element differed by 0.01 e in the median, and by about 0.3 e at most, in perchlorates, where our DFT code's match a calculation with all the electrons."}, "notes": ["Sites are numbered by element in the order of the structure's list, and are given only where an element's atoms differ by 0.05 e or more.", "A Bader charge is not an oxidation state: in a salt it's usually smaller, and in an alloy it also counts how the atoms share the space.", "Our own script averages the atoms' charges, and gives any maximum of the density on a bond between two like atoms of a non-metal or metalloid to those atoms.", "Electrons between the atoms, as in an electride, count as an atom's unless the density has a maximum there.", "The values leave out spin–orbit coupling."], "structure": {"cell": {"a": 20.424, "b": 4.004, "c": 9.095, "beta": 104.03}, "sites": [["Cs", "2a", 0, 0, 0], ["Rh", "2d", 0, 0.5, 0.5], ["Rh", "4i", 0.161, 0, 0.4831], ["Rh", "4i", 0.2037, 0, 0.8199], ["Te", "4i", 0.0725, 0, 0.6504], ["Te", "4i", 0.2624, 0, 0.347], ["Te", "4i", 0.3232, 0, 0.0116], ["Te", "4i", 0.4082, 0, 0.6633]], "relaxed_in": "r²SCAN+rVV10", "starting_structure": "a calculated one from the Alexandria database"}, "values": {"mean_charges_e": {"Cs": 0.76, "Rh": -0.15, "Te": 0.0}, "charges_of_unlike_sites_e": {"Te1": 0.02, "Te2": 0.05, "Te3": 0.01, "Te4": -0.08}, "mean_basin_volumes_Å3": {"Cs": 36.5, "Rh": 17.5, "Te": 29.6}}, "ground_state": {"method": "r²SCAN+rVV10", "program": "our DFT code", "energy_above_hull_meV_per_atom": 12, "magnetic_order": "none"}, "run_times": {"this_property": ["Our DFT code, r²SCAN+rVV10 single point with Bader charges (14 atoms, 288 k-points): 48 s on 16 vCPUs (Intel Xeon)."]}}